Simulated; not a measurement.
{"series": "A molecule breaks one of a surface atom's bonds (the etchant: H₂O; the surface: Ge(100)-(2×1), with one H on each dimer atom; the site: 1; the bond: to H; the atom's end groups: H; the atom's bonds to the solid: 3)", "what_changes": "the proton's relay", "about": "These values are gathered from the members' own records, and the series may have further members that aren't given here. A pair of members is compared in the methods that have both. The methods disagree on it if two put it in opposite orders, each by more than any stated margin, and it's otherwise too close to tell if one is within that margin. Signs are counted likewise. A percentage is null where the mean size is within the margin. Agreement between methods doesn't show that they're right.", "quantities": [{"quantity": "the barrier from the lowest earlier minimum on the surface to the saddle, in eV", "methods_and_checks": ["Plane-wave PAW DFT on slabs in VASP 6.6.1, with no zero-point terms. A learned potential proposed the structures, r²SCAN+rVV10 converged them, and any other method is a single point on those. Where 17 saddles from the same search were set against experiments, mostly for small molecules on silicon and metals, r²SCAN+rVV10's energy from the gas was off by 0.38 eV on average (70% of their mean size), and too low in 16. Against seven measured activation energies of eliminations from silanes, halodisilanes and germanes in the gas, r²SCAN+rVV10 with zero-point terms was off by 0.18 eV on average (8%), and missed our mark on the changes between like reactions (0.28 eV off, or about 100% of their mean size). On those molecules ωB97M-V (7%) and CCSD(T) (5%) met our marks. The highest step of one atom's removal didn't predict the measured activation energies of eight whole etches of Si and SiO₂, and missed our mark. Three of those, all by halogens or their atoms, had a stage for which no path to a stable product was found, and the other five were off by 0.8 eV on average (about 80%). These checks, and any counts of repeated searches, are from calculations in our DFT code, another code. The quickest 26 of 28 steps that were searched afresh in both codes had the same sort of outcome, though in one a search found only a part of the path. Their r²SCAN+rVV10 barriers and other energies differed by a mean 0.018 eV (under 2%), and by at most 0.05 eV but for two reaction energies (0.13 and 0.28 eV), whose searches probably found different products. The other 2 weren't compared. RPBE has no dispersion term, so can put a state that dispersion binds, as it does a large adsorbed molecule, far too high. The methods' agreement is therefore also counted without it. A value “on a cluster” is a hybrid's on the slab, corrected to the named method on a cluster that is cut from it, and so isn't independent of that hybrid's."], "members": [{"member": "H₂O", "r²SCAN+rVV10": 1.64, "CCSD(T) on a cluster": 2.16, "HSE06-D3(BJ)": 1.78, "rev-vdW-DF2": 1.51, "RPBE": 1.6, "ωB97M-V on a cluster": 2.06}, {"member": "NH₃", "r²SCAN+rVV10": 1.39, "CCSD(T) on a cluster": 1.84, "HSE06-D3(BJ)": 1.54, "rev-vdW-DF2": 1.26, "RPBE": 1.29, "ωB97M-V on a cluster": 1.76}, {"member": "none", "r²SCAN+rVV10": 1.86, "CCSD(T) on a cluster": 2.2, "HSE06-D3(BJ)": 1.96, "rev-vdW-DF2": 1.73, "RPBE": 1.77, "ωB97M-V on a cluster": 2.09}], "agreement": {"margin": 0.03, "all methods but CCSD(T) on a cluster and RPBE and ωB97M-V on a cluster": {"on_each_member's_sign": {"agree": 3, "disagree": 0}, "on_each_pair's_order": {"agree": 3, "disagree": 0}}, "all methods": {"on_each_member's_sign": {"agree": 3, "disagree": 0}, "on_each_pair's_order": {"agree": 2, "disagree": 0, "too_close_to_tell": 1}}, "HSE06-D3(BJ) against r²SCAN+rVV10": {"on_each_member's_sign": {"agree": 3, "disagree": 0}, "on_each_pair's_order": {"agree": 3, "disagree": 0}, "mean_difference": 0.13, "mean_absolute_difference_as_percent_of_the_mean_size": 8.0, "mean_absolute_difference_in_changes_between_members_as_percent_of_their_mean_size": 10.6}, "rev-vdW-DF2 against r²SCAN+rVV10": {"on_each_member's_sign": {"agree": 3, "disagree": 0}, "on_each_pair's_order": {"agree": 3, "disagree": 0}, "mean_difference": -0.13, "mean_absolute_difference_as_percent_of_the_mean_size": 8.0, "mean_absolute_difference_in_changes_between_members_as_percent_of_their_mean_size": 0.0}, "CCSD(T) on a cluster against r²SCAN+rVV10": {"on_each_member's_sign": {"agree": 3, "disagree": 0}, "on_each_pair's_order": {"agree": 3, "disagree": 0}, "mean_difference": 0.437, "mean_absolute_difference_as_percent_of_the_mean_size": 26.8, "mean_absolute_difference_in_changes_between_members_as_percent_of_their_mean_size": 38.3}, "RPBE against r²SCAN+rVV10": {"on_each_member's_sign": {"agree": 3, "disagree": 0}, "on_each_pair's_order": {"agree": 3, "disagree": 0}, "mean_difference": -0.0767, "mean_absolute_difference_as_percent_of_the_mean_size": 4.7, "mean_absolute_difference_in_changes_between_members_as_percent_of_their_mean_size": 12.8}, "ωB97M-V on a cluster against r²SCAN+rVV10": {"on_each_member's_sign": {"agree": 3, "disagree": 0}, "on_each_pair's_order": {"agree": 2, "disagree": 0, "too_close_to_tell": 1}, "mean_difference": 0.34, "mean_absolute_difference_as_percent_of_the_mean_size": 20.9, "mean_absolute_difference_in_changes_between_members_as_percent_of_their_mean_size": 40.4}}}, {"quantity": "the largest rise on the whole way from the reactants to the products, any desorption included, in eV", "methods_and_checks": ["Plane-wave PAW DFT on slabs in VASP 6.6.1, with no zero-point terms. A learned potential proposed the structures, r²SCAN+rVV10 converged them, and any other method is a single point on those. Where 17 saddles from the same search were set against experiments, mostly for small molecules on silicon and metals, r²SCAN+rVV10's energy from the gas was off by 0.38 eV on average (70% of their mean size), and too low in 16. Against seven measured activation energies of eliminations from silanes, halodisilanes and germanes in the gas, r²SCAN+rVV10 with zero-point terms was off by 0.18 eV on average (8%), and missed our mark on the changes between like reactions (0.28 eV off, or about 100% of their mean size). On those molecules ωB97M-V (7%) and CCSD(T) (5%) met our marks. The highest step of one atom's removal didn't predict the measured activation energies of eight whole etches of Si and SiO₂, and missed our mark. Three of those, all by halogens or their atoms, had a stage for which no path to a stable product was found, and the other five were off by 0.8 eV on average (about 80%). These checks, and any counts of repeated searches, are from calculations in our DFT code, another code. The quickest 26 of 28 steps that were searched afresh in both codes had the same sort of outcome, though in one a search found only a part of the path. Their r²SCAN+rVV10 barriers and other energies differed by a mean 0.018 eV (under 2%), and by at most 0.05 eV but for two reaction energies (0.13 and 0.28 eV), whose searches probably found different products. The other 2 weren't compared. RPBE has no dispersion term, so can put a state that dispersion binds, as it does a large adsorbed molecule, far too high. The methods' agreement is therefore also counted without it. A value “on a cluster” is a hybrid's on the slab, corrected to the named method on a cluster that is cut from it, and so isn't independent of that hybrid's."], "members": [{"member": "H₂O", "r²SCAN+rVV10": 1.64, "CCSD(T) on a cluster": 2.16, "HSE06-D3(BJ)": 1.78, "rev-vdW-DF2": 1.51, "RPBE": 1.69, "ωB97M-V on a cluster": 2.06}, {"member": "NH₃", "r²SCAN+rVV10": 1.39, "CCSD(T) on a cluster": 1.84, "HSE06-D3(BJ)": 1.54, "rev-vdW-DF2": 1.26, "RPBE": 1.34, "ωB97M-V on a cluster": 1.76}, {"member": "none", "r²SCAN+rVV10": 1.86, "CCSD(T) on a cluster": 2.2, "HSE06-D3(BJ)": 1.96, "rev-vdW-DF2": 1.73, "RPBE": 1.85, "ωB97M-V on a cluster": 2.09}], "agreement": {"margin": 0.03, "all methods but CCSD(T) on a cluster and RPBE and ωB97M-V on a cluster": {"on_each_member's_sign": {"agree": 3, "disagree": 0}, "on_each_pair's_order": {"agree": 3, "disagree": 0}}, "all methods": {"on_each_member's_sign": {"agree": 3, "disagree": 0}, "on_each_pair's_order": {"agree": 2, "disagree": 0, "too_close_to_tell": 1}}, "HSE06-D3(BJ) against r²SCAN+rVV10": {"on_each_member's_sign": {"agree": 3, "disagree": 0}, "on_each_pair's_order": {"agree": 3, "disagree": 0}, "mean_difference": 0.13, "mean_absolute_difference_as_percent_of_the_mean_size": 8.0, "mean_absolute_difference_in_changes_between_members_as_percent_of_their_mean_size": 10.6}, "rev-vdW-DF2 against r²SCAN+rVV10": {"on_each_member's_sign": {"agree": 3, "disagree": 0}, "on_each_pair's_order": {"agree": 3, "disagree": 0}, "mean_difference": -0.13, "mean_absolute_difference_as_percent_of_the_mean_size": 8.0, "mean_absolute_difference_in_changes_between_members_as_percent_of_their_mean_size": 0.0}, "CCSD(T) on a cluster against r²SCAN+rVV10": {"on_each_member's_sign": {"agree": 3, "disagree": 0}, "on_each_pair's_order": {"agree": 3, "disagree": 0}, "mean_difference": 0.437, "mean_absolute_difference_as_percent_of_the_mean_size": 26.8, "mean_absolute_difference_in_changes_between_members_as_percent_of_their_mean_size": 38.3}, "RPBE against r²SCAN+rVV10": {"on_each_member's_sign": {"agree": 3, "disagree": 0}, "on_each_pair's_order": {"agree": 3, "disagree": 0}, "mean_difference": -0.00333, "mean_absolute_difference_as_percent_of_the_mean_size": 2.2, "mean_absolute_difference_in_changes_between_members_as_percent_of_their_mean_size": 21.3}, "ωB97M-V on a cluster against r²SCAN+rVV10": {"on_each_member's_sign": {"agree": 3, "disagree": 0}, "on_each_pair's_order": {"agree": 2, "disagree": 0, "too_close_to_tell": 1}, "mean_difference": 0.34, "mean_absolute_difference_as_percent_of_the_mean_size": 20.9, "mean_absolute_difference_in_changes_between_members_as_percent_of_their_mean_size": 40.4}}}, {"quantity": "the saddle's energy from the gas, in eV", "methods_and_checks": ["Plane-wave PAW DFT on slabs in VASP 6.6.1, with no zero-point terms. A learned potential proposed the structures, r²SCAN+rVV10 converged them, and any other method is a single point on those. Where 17 saddles from the same search were set against experiments, mostly for small molecules on silicon and metals, r²SCAN+rVV10's energy from the gas was off by 0.38 eV on average (70% of their mean size), and too low in 16. Against seven measured activation energies of eliminations from silanes, halodisilanes and germanes in the gas, r²SCAN+rVV10 with zero-point terms was off by 0.18 eV on average (8%), and missed our mark on the changes between like reactions (0.28 eV off, or about 100% of their mean size). On those molecules ωB97M-V (7%) and CCSD(T) (5%) met our marks. The highest step of one atom's removal didn't predict the measured activation energies of eight whole etches of Si and SiO₂, and missed our mark. Three of those, all by halogens or their atoms, had a stage for which no path to a stable product was found, and the other five were off by 0.8 eV on average (about 80%). These checks, and any counts of repeated searches, are from calculations in our DFT code, another code. The quickest 26 of 28 steps that were searched afresh in both codes had the same sort of outcome, though in one a search found only a part of the path. Their r²SCAN+rVV10 barriers and other energies differed by a mean 0.018 eV (under 2%), and by at most 0.05 eV but for two reaction energies (0.13 and 0.28 eV), whose searches probably found different products. The other 2 weren't compared. RPBE has no dispersion term, so can put a state that dispersion binds, as it does a large adsorbed molecule, far too high. The methods' agreement is therefore also counted without it. A value “on a cluster” is a hybrid's on the slab, corrected to the named method on a cluster that is cut from it, and so isn't independent of that hybrid's."], "members": [{"member": "H₂O", "r²SCAN+rVV10": 0.96, "CCSD(T) on a cluster": 1.58, "HSE06-D3(BJ)": 1.18, "rev-vdW-DF2": 0.92, "RPBE": 1.69, "ωB97M-V on a cluster": 1.43}, {"member": "NH₃", "r²SCAN+rVV10": 0.67, "CCSD(T) on a cluster": 1.21, "HSE06-D3(BJ)": 0.86, "rev-vdW-DF2": 0.61, "RPBE": 1.34, "ωB97M-V on a cluster": 1.1}, {"member": "none", "r²SCAN+rVV10": 1.59, "CCSD(T) on a cluster": 1.99, "HSE06-D3(BJ)": 1.72, "rev-vdW-DF2": 1.49, "RPBE": 1.85, "ωB97M-V on a cluster": 1.86}], "agreement": {"margin": 0.03, "all methods but CCSD(T) on a cluster and RPBE and ωB97M-V on a cluster": {"on_each_member's_sign": {"agree": 3, "disagree": 0}, "on_each_pair's_order": {"agree": 3, "disagree": 0}}, "all methods": {"on_each_member's_sign": {"agree": 3, "disagree": 0}, "on_each_pair's_order": {"agree": 3, "disagree": 0}}, "HSE06-D3(BJ) against r²SCAN+rVV10": {"on_each_member's_sign": {"agree": 3, "disagree": 0}, "on_each_pair's_order": {"agree": 3, "disagree": 0}, "mean_difference": 0.18, "mean_absolute_difference_as_percent_of_the_mean_size": 16.8, "mean_absolute_difference_in_changes_between_members_as_percent_of_their_mean_size": 9.8}, "rev-vdW-DF2 against r²SCAN+rVV10": {"on_each_member's_sign": {"agree": 3, "disagree": 0}, "on_each_pair's_order": {"agree": 3, "disagree": 0}, "mean_difference": -0.0667, "mean_absolute_difference_as_percent_of_the_mean_size": 6.2, "mean_absolute_difference_in_changes_between_members_as_percent_of_their_mean_size": 6.5}, "CCSD(T) on a cluster against r²SCAN+rVV10": {"on_each_member's_sign": {"agree": 3, "disagree": 0}, "on_each_pair's_order": {"agree": 3, "disagree": 0}, "mean_difference": 0.52, "mean_absolute_difference_as_percent_of_the_mean_size": 48.4, "mean_absolute_difference_in_changes_between_members_as_percent_of_their_mean_size": 23.9}, "RPBE against r²SCAN+rVV10": {"on_each_member's_sign": {"agree": 3, "disagree": 0}, "on_each_pair's_order": {"agree": 3, "disagree": 0}, "mean_difference": 0.553, "mean_absolute_difference_as_percent_of_the_mean_size": 51.6, "mean_absolute_difference_in_changes_between_members_as_percent_of_their_mean_size": 51.1}, "ωB97M-V on a cluster against r²SCAN+rVV10": {"on_each_member's_sign": {"agree": 3, "disagree": 0}, "on_each_pair's_order": {"agree": 3, "disagree": 0}, "mean_difference": 0.39, "mean_absolute_difference_as_percent_of_the_mean_size": 36.3, "mean_absolute_difference_in_changes_between_members_as_percent_of_their_mean_size": 21.7}}}, {"quantity": "the adsorption energy, in eV", "methods_and_checks": ["Plane-wave PAW DFT on slabs in VASP 6.6.1, with no zero-point terms. A learned potential proposed the structures, r²SCAN+rVV10 converged them, and any other method is a single point on those. Where 17 saddles from the same search were set against experiments, mostly for small molecules on silicon and metals, r²SCAN+rVV10's energy from the gas was off by 0.38 eV on average (70% of their mean size), and too low in 16. Against seven measured activation energies of eliminations from silanes, halodisilanes and germanes in the gas, r²SCAN+rVV10 with zero-point terms was off by 0.18 eV on average (8%), and missed our mark on the changes between like reactions (0.28 eV off, or about 100% of their mean size). On those molecules ωB97M-V (7%) and CCSD(T) (5%) met our marks. The highest step of one atom's removal didn't predict the measured activation energies of eight whole etches of Si and SiO₂, and missed our mark. Three of those, all by halogens or their atoms, had a stage for which no path to a stable product was found, and the other five were off by 0.8 eV on average (about 80%). These checks, and any counts of repeated searches, are from calculations in our DFT code, another code. The quickest 26 of 28 steps that were searched afresh in both codes had the same sort of outcome, though in one a search found only a part of the path. Their r²SCAN+rVV10 barriers and other energies differed by a mean 0.018 eV (under 2%), and by at most 0.05 eV but for two reaction energies (0.13 and 0.28 eV), whose searches probably found different products. The other 2 weren't compared. RPBE has no dispersion term, so can put a state that dispersion binds, as it does a large adsorbed molecule, far too high. The methods' agreement is therefore also counted without it. A value “on a cluster” is a hybrid's on the slab, corrected to the named method on a cluster that is cut from it, and so isn't independent of that hybrid's."], "members": [{"member": "H₂O", "r²SCAN+rVV10": -0.68, "CCSD(T) on a cluster": -0.59, "HSE06-D3(BJ)": -0.6, "rev-vdW-DF2": -0.59, "RPBE": 0.09, "ωB97M-V on a cluster": -0.62}, {"member": "NH₃", "r²SCAN+rVV10": -0.72, "CCSD(T) on a cluster": -0.63, "HSE06-D3(BJ)": -0.68, "rev-vdW-DF2": -0.65, "RPBE": 0.04, "ωB97M-V on a cluster": -0.67}, {"member": "none", "r²SCAN+rVV10": -0.26, "CCSD(T) on a cluster": -0.21, "HSE06-D3(BJ)": -0.24, "rev-vdW-DF2": -0.24, "RPBE": 0.08, "ωB97M-V on a cluster": -0.23}], "agreement": {"margin": 0.03, "all methods but CCSD(T) on a cluster and RPBE and ωB97M-V on a cluster": {"on_each_member's_sign": {"agree": 3, "disagree": 0}, "on_each_pair's_order": {"agree": 3, "disagree": 0}}, "all methods": {"on_each_member's_sign": {"agree": 0, "disagree": 3}, "on_each_pair's_order": {"agree": 2, "disagree": 0, "too_close_to_tell": 1}}, "HSE06-D3(BJ) against r²SCAN+rVV10": {"on_each_member's_sign": {"agree": 3, "disagree": 0}, "on_each_pair's_order": {"agree": 3, "disagree": 0}, "mean_difference": 0.0467, "mean_absolute_difference_as_percent_of_the_mean_size": 8.4, "mean_absolute_difference_in_changes_between_members_as_percent_of_their_mean_size": 13.0}, "rev-vdW-DF2 against r²SCAN+rVV10": {"on_each_member's_sign": {"agree": 3, "disagree": 0}, "on_each_pair's_order": {"agree": 3, "disagree": 0}, "mean_difference": 0.06, "mean_absolute_difference_as_percent_of_the_mean_size": 10.8, "mean_absolute_difference_in_changes_between_members_as_percent_of_their_mean_size": 15.2}, "CCSD(T) on a cluster against r²SCAN+rVV10": {"on_each_member's_sign": {"agree": 3, "disagree": 0}, "on_each_pair's_order": {"agree": 3, "disagree": 0}, "mean_difference": 0.0767, "mean_absolute_difference_as_percent_of_the_mean_size": 13.9, "mean_absolute_difference_in_changes_between_members_as_percent_of_their_mean_size": 8.7}, "RPBE against r²SCAN+rVV10": {"on_each_member's_sign": {"agree": 0, "disagree": 3}, "on_each_pair's_order": {"agree": 2, "disagree": 0, "too_close_to_tell": 1}, "mean_difference": 0.623, "mean_absolute_difference_as_percent_of_the_mean_size": 112.7, "mean_absolute_difference_in_changes_between_members_as_percent_of_their_mean_size": 93.5}, "ωB97M-V on a cluster against r²SCAN+rVV10": {"on_each_member's_sign": {"agree": 3, "disagree": 0}, "on_each_pair's_order": {"agree": 3, "disagree": 0}, "mean_difference": 0.0467, "mean_absolute_difference_as_percent_of_the_mean_size": 8.4, "mean_absolute_difference_in_changes_between_members_as_percent_of_their_mean_size": 6.5}}}, {"quantity": "the reaction energy, in eV", "methods_and_checks": ["Plane-wave PAW DFT on slabs in VASP 6.6.1, with no zero-point terms. A learned potential proposed the structures, r²SCAN+rVV10 converged them, and any other method is a single point on those. Where 17 saddles from the same search were set against experiments, mostly for small molecules on silicon and metals, r²SCAN+rVV10's energy from the gas was off by 0.38 eV on average (70% of their mean size), and too low in 16. Against seven measured activation energies of eliminations from silanes, halodisilanes and germanes in the gas, r²SCAN+rVV10 with zero-point terms was off by 0.18 eV on average (8%), and missed our mark on the changes between like reactions (0.28 eV off, or about 100% of their mean size). On those molecules ωB97M-V (7%) and CCSD(T) (5%) met our marks. The highest step of one atom's removal didn't predict the measured activation energies of eight whole etches of Si and SiO₂, and missed our mark. Three of those, all by halogens or their atoms, had a stage for which no path to a stable product was found, and the other five were off by 0.8 eV on average (about 80%). These checks, and any counts of repeated searches, are from calculations in our DFT code, another code. The quickest 26 of 28 steps that were searched afresh in both codes had the same sort of outcome, though in one a search found only a part of the path. Their r²SCAN+rVV10 barriers and other energies differed by a mean 0.018 eV (under 2%), and by at most 0.05 eV but for two reaction energies (0.13 and 0.28 eV), whose searches probably found different products. The other 2 weren't compared. RPBE has no dispersion term, so can put a state that dispersion binds, as it does a large adsorbed molecule, far too high. The methods' agreement is therefore also counted without it. A value “on a cluster” is a hybrid's on the slab, corrected to the named method on a cluster that is cut from it, and so isn't independent of that hybrid's. A relay comes back unchanged, so it can't change this energy. Any differences here only show which forms of the surface and the product each case's search found."], "members": [{"member": "H₂O", "r²SCAN+rVV10": -0.01, "CCSD(T) on a cluster": 0.09, "HSE06-D3(BJ)": 0.12, "rev-vdW-DF2": -0.04, "RPBE": 0.1, "ωB97M-V on a cluster": 0.08}, {"member": "NH₃", "r²SCAN+rVV10": -0.01, "CCSD(T) on a cluster": 0.09, "HSE06-D3(BJ)": 0.12, "rev-vdW-DF2": -0.05, "RPBE": 0.08, "ωB97M-V on a cluster": 0.08}, {"member": "none", "r²SCAN+rVV10": -0.01, "CCSD(T) on a cluster": 0.08, "HSE06-D3(BJ)": 0.12, "rev-vdW-DF2": -0.04, "RPBE": 0.1, "ωB97M-V on a cluster": 0.08}], "agreement": {"margin": 0.03, "all methods but CCSD(T) on a cluster and RPBE and ωB97M-V on a cluster": {"on_each_member's_sign": {"agree": 0, "disagree": 3}, "on_each_pair's_order": {"agree": 0, "disagree": 0, "too_close_to_tell": 3}}, "all methods": {"on_each_member's_sign": {"agree": 0, "disagree": 3}, "on_each_pair's_order": {"agree": 0, "disagree": 0, "too_close_to_tell": 3}}, "HSE06-D3(BJ) against r²SCAN+rVV10": {"on_each_member's_sign": {"agree": 0, "disagree": 0, "too_close_to_tell": 3}, "on_each_pair's_order": {"agree": 0, "disagree": 0, "too_close_to_tell": 3}, "mean_difference": 0.13, "mean_absolute_difference_as_percent_of_the_mean_size": null, "mean_absolute_difference_in_changes_between_members_as_percent_of_their_mean_size": null}, "rev-vdW-DF2 against r²SCAN+rVV10": {"on_each_member's_sign": {"agree": 0, "disagree": 0, "too_close_to_tell": 3}, "on_each_pair's_order": {"agree": 0, "disagree": 0, "too_close_to_tell": 3}, "mean_difference": -0.0333, "mean_absolute_difference_as_percent_of_the_mean_size": null, "mean_absolute_difference_in_changes_between_members_as_percent_of_their_mean_size": null}, "CCSD(T) on a cluster against r²SCAN+rVV10": {"on_each_member's_sign": {"agree": 0, "disagree": 0, "too_close_to_tell": 3}, "on_each_pair's_order": {"agree": 0, "disagree": 0, "too_close_to_tell": 3}, "mean_difference": 0.0967, "mean_absolute_difference_as_percent_of_the_mean_size": null, "mean_absolute_difference_in_changes_between_members_as_percent_of_their_mean_size": null}, "RPBE against r²SCAN+rVV10": {"on_each_member's_sign": {"agree": 0, "disagree": 0, "too_close_to_tell": 3}, "on_each_pair's_order": {"agree": 0, "disagree": 0, "too_close_to_tell": 3}, "mean_difference": 0.103, "mean_absolute_difference_as_percent_of_the_mean_size": null, "mean_absolute_difference_in_changes_between_members_as_percent_of_their_mean_size": null}, "ωB97M-V on a cluster against r²SCAN+rVV10": {"on_each_member's_sign": {"agree": 0, "disagree": 0, "too_close_to_tell": 3}, "on_each_pair's_order": {"agree": 0, "disagree": 0, "too_close_to_tell": 3}, "mean_difference": 0.09, "mean_absolute_difference_as_percent_of_the_mean_size": null, "mean_absolute_difference_in_changes_between_members_as_percent_of_their_mean_size": null}}}]}